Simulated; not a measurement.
{"series": "Wet etching of Si(GeH₃)₂(SiH₃)–H, with 3 further water molecules", "what_changes": "the etchant", "about": "These values are gathered from the members' own records, and the series may have further members that aren't given here. A pair of members is compared in the methods that have both. The methods disagree on it if two put it in opposite orders, each by more than any stated margin, and it's otherwise too close to tell if one is within that margin. Signs are counted likewise. A percentage is null where the mean size is within the margin. Agreement between methods doesn't show that they're right.", "quantities": [{"quantity": "the free-energy barrier at 25 °C, in kJ/mol, as the largest rise from the separate reactants, their complex or an intermediate", "methods_and_checks": ["Each cluster is a free molecule, whose name gives the bond that breaks after a dash, or as atoms 1 and 2 of its SMILES, and one step's rate isn't a film's etch rate. The functionals' values are def2-TZVPD single points by PySCF 2.15.1, in SMD water unless another continuum is named, on B3LYP-D4's structures, which a learned potential proposed, and with B3LYP-D4's vibrations. Any CCSD(T) is Psi4 1.11's DLPNO, with MP2's correction to the basis limit and ωB97M-V's solvation. The separate reactants are the cluster alone, and the etchant with its waters, each at 1 mol/L but for water, which is pure. Every method's barrier is along the path whose top is the lowest found by ωB97M-V, though it may start from a minimum beside that path, and every method's highest free energy is on that same path, which needn't be the lowest by the other methods. These calculations missed their check against measurements. ωB97M-V's barriers are 13 kJ/mol (17%) off on average for molecules in water, and order 49 of 53 clearly different pairs rightly, but its differences are about as far off as the measured ones are large. Against films' etch rates it's 27 kJ/mol (30%) off for Si, Ge and their compounds, and 44 (54%) too low for metals' oxides. It orders only 24 of 35 clear pairs of films rightly, and wrongly makes nitride faster than silica in dilute HF, and Ge slower than Si in H₂O₂.", {"for": ["OH⁻"], "about": "Water's own path also runs in such a bath, so a barrier above water's doesn't mean that this etchant slows the step."}, {"for": ["H₂O₂, as an oxidant", "HO₂⁻, as an oxidant", "peracetic acid, as an oxidant"], "about": "In our oxidations by peroxides, ωB97M-V is on average 14 kJ/mol (about 12% of the barrier) above CCSD(T) at 100 highest saddles whose O–O is over 1.7 Å, by up to 49, but on average level with it at 292 shorter ones. So a barrier with a long O–O is probably too high, and its choice between two mechanisms with unlike O–O lengths is unreliable."}, {"for": ["H₂O₂, as an oxidant", "HO₂⁻, as an oxidant", "peracetic acid, as an oxidant"], "about": "The products' complex is the lowest oxidised form that was found, which may lie further steps beyond the last saddle."}], "members": [{"member": "water", "note": "Associative.", "ωB97M-V": 142.0, "PBE0-D3(BJ)": 128.5, "r²SCAN-D4": 118.5, "LC-ωPBE-D3(BJ)": 143.8, "ωB97M-V in C-PCM": 150.9}, {"member": "OH⁻", "note": "Associative.", "ωB97M-V": 79.0, "PBE0-D3(BJ)": 77.3, "r²SCAN-D4": 72.3, "LC-ωPBE-D3(BJ)": 88.4, "ωB97M-V in C-PCM": 71.6}, {"member": "HF", "note": "Associative.", "ωB97M-V": 89.5, "PBE0-D3(BJ)": 83.9, "r²SCAN-D4": 80.8, "LC-ωPBE-D3(BJ)": 92.2, "ωB97M-V in C-PCM": 101.6}, {"member": "F⁻", "note": "Associative.", "ωB97M-V": 130.0, "PBE0-D3(BJ)": 123.7, "r²SCAN-D4": 113.4, "LC-ωPBE-D3(BJ)": 135.5, "ωB97M-V in C-PCM": 128.6}, {"member": "HF₂⁻", "note": "Associative.", "ωB97M-V": 96.3, "PBE0-D3(BJ)": 97.6, "r²SCAN-D4": 84.1, "LC-ωPBE-D3(BJ)": 104.1, "ωB97M-V in C-PCM": 94.1}, {"member": "H₂O₂, as an oxidant", "note": "Oxidation in several steps.", "ωB97M-V": 144.3, "PBE0-D3(BJ)": 130.5, "r²SCAN-D4": 99.8, "LC-ωPBE-D3(BJ)": 165.0, "ωB97M-V in C-PCM": 145.9}, {"member": "HO₂⁻, as an oxidant", "note": "Oxidation in several steps.", "ωB97M-V": 109.4, "PBE0-D3(BJ)": 93.3, "r²SCAN-D4": 60.2, "LC-ωPBE-D3(BJ)": 138.0, "ωB97M-V in C-PCM": 101.9}, {"member": "peracetic acid, as an oxidant", "note": "Oxidation in one step. Its record lists a doubt.", "ωB97M-V": 140.0, "PBE0-D3(BJ)": 108.3, "r²SCAN-D4": 73.8, "LC-ωPBE-D3(BJ)": 159.1, "ωB97M-V in C-PCM": 157.2}], "agreement": {"margin": 4.0, "all methods": {"on_each_member's_sign": {"agree": 8, "disagree": 0}, "on_each_pair's_order": {"agree": 14, "disagree": 11, "too_close_to_tell": 3}}, "PBE0-D3(BJ) against ωB97M-V": {"on_each_member's_sign": {"agree": 8, "disagree": 0}, "on_each_pair's_order": {"agree": 24, "disagree": 2, "too_close_to_tell": 2}, "mean_difference": -10.9, "mean_absolute_difference_as_percent_of_the_mean_size": 9.7, "mean_absolute_difference_in_changes_between_members_as_percent_of_their_mean_size": 38.4}, "r²SCAN-D4 against ωB97M-V": {"on_each_member's_sign": {"agree": 8, "disagree": 0}, "on_each_pair's_order": {"agree": 17, "disagree": 7, "too_close_to_tell": 4}, "mean_difference": -28.5, "mean_absolute_difference_as_percent_of_the_mean_size": 24.5, "mean_absolute_difference_in_changes_between_members_as_percent_of_their_mean_size": 83.0}, "LC-ωPBE-D3(BJ) against ωB97M-V": {"on_each_member's_sign": {"agree": 8, "disagree": 0}, "on_each_pair's_order": {"agree": 24, "disagree": 0, "too_close_to_tell": 4}, "mean_difference": 11.9, "mean_absolute_difference_as_percent_of_the_mean_size": 10.3, "mean_absolute_difference_in_changes_between_members_as_percent_of_their_mean_size": 36.7}, "ωB97M-V in C-PCM against ωB97M-V": {"on_each_member's_sign": {"agree": 8, "disagree": 0}, "on_each_pair's_order": {"agree": 23, "disagree": 2, "too_close_to_tell": 3}, "mean_difference": 2.66, "mean_absolute_difference_as_percent_of_the_mean_size": 6.3, "mean_absolute_difference_in_changes_between_members_as_percent_of_their_mean_size": 35.2}}}, {"quantity": "the path's highest free energy above the separate reactants at 25 °C, in kJ/mol", "methods_and_checks": ["Each cluster is a free molecule, whose name gives the bond that breaks after a dash, or as atoms 1 and 2 of its SMILES, and one step's rate isn't a film's etch rate. The functionals' values are def2-TZVPD single points by PySCF 2.15.1, in SMD water unless another continuum is named, on B3LYP-D4's structures, which a learned potential proposed, and with B3LYP-D4's vibrations. Any CCSD(T) is Psi4 1.11's DLPNO, with MP2's correction to the basis limit and ωB97M-V's solvation. The separate reactants are the cluster alone, and the etchant with its waters, each at 1 mol/L but for water, which is pure. Every method's barrier is along the path whose top is the lowest found by ωB97M-V, though it may start from a minimum beside that path, and every method's highest free energy is on that same path, which needn't be the lowest by the other methods. These calculations missed their check against measurements. ωB97M-V's barriers are 13 kJ/mol (17%) off on average for molecules in water, and order 49 of 53 clearly different pairs rightly, but its differences are about as far off as the measured ones are large. Against films' etch rates it's 27 kJ/mol (30%) off for Si, Ge and their compounds, and 44 (54%) too low for metals' oxides. It orders only 24 of 35 clear pairs of films rightly, and wrongly makes nitride faster than silica in dilute HF, and Ge slower than Si in H₂O₂.", {"for": ["OH⁻"], "about": "Water's own path also runs in such a bath, so a barrier above water's doesn't mean that this etchant slows the step."}, {"for": ["H₂O₂, as an oxidant", "HO₂⁻, as an oxidant", "peracetic acid, as an oxidant"], "about": "In our oxidations by peroxides, ωB97M-V is on average 14 kJ/mol (about 12% of the barrier) above CCSD(T) at 100 highest saddles whose O–O is over 1.7 Å, by up to 49, but on average level with it at 292 shorter ones. So a barrier with a long O–O is probably too high, and its choice between two mechanisms with unlike O–O lengths is unreliable."}, {"for": ["H₂O₂, as an oxidant", "HO₂⁻, as an oxidant", "peracetic acid, as an oxidant"], "about": "The products' complex is the lowest oxidised form that was found, which may lie further steps beyond the last saddle."}], "members": [{"member": "water", "ωB97M-V": 142.0, "PBE0-D3(BJ)": 128.5, "r²SCAN-D4": 118.5, "LC-ωPBE-D3(BJ)": 143.8, "ωB97M-V in C-PCM": 150.9}, {"member": "OH⁻", "ωB97M-V": 79.0, "PBE0-D3(BJ)": 77.3, "r²SCAN-D4": 72.3, "LC-ωPBE-D3(BJ)": 88.4, "ωB97M-V in C-PCM": 71.6}, {"member": "HF", "ωB97M-V": 89.5, "PBE0-D3(BJ)": 83.9, "r²SCAN-D4": 80.8, "LC-ωPBE-D3(BJ)": 92.2, "ωB97M-V in C-PCM": 101.6}, {"member": "F⁻", "ωB97M-V": 130.0, "PBE0-D3(BJ)": 123.7, "r²SCAN-D4": 113.4, "LC-ωPBE-D3(BJ)": 135.5, "ωB97M-V in C-PCM": 128.6}, {"member": "HF₂⁻", "ωB97M-V": 96.3, "PBE0-D3(BJ)": 97.6, "r²SCAN-D4": 84.1, "LC-ωPBE-D3(BJ)": 104.1, "ωB97M-V in C-PCM": 94.1}, {"member": "H₂O₂, as an oxidant", "ωB97M-V": 144.3, "PBE0-D3(BJ)": 130.5, "r²SCAN-D4": 99.8, "LC-ωPBE-D3(BJ)": 165.0, "ωB97M-V in C-PCM": 145.9}, {"member": "HO₂⁻, as an oxidant", "ωB97M-V": 109.4, "PBE0-D3(BJ)": 93.3, "r²SCAN-D4": 60.2, "LC-ωPBE-D3(BJ)": 138.0, "ωB97M-V in C-PCM": 101.9}, {"member": "peracetic acid, as an oxidant", "ωB97M-V": 140.0, "PBE0-D3(BJ)": 108.3, "r²SCAN-D4": 73.8, "LC-ωPBE-D3(BJ)": 159.1, "ωB97M-V in C-PCM": 157.2}], "agreement": {"margin": 4.0, "all methods": {"on_each_member's_sign": {"agree": 8, "disagree": 0}, "on_each_pair's_order": {"agree": 14, "disagree": 11, "too_close_to_tell": 3}}, "PBE0-D3(BJ) against ωB97M-V": {"on_each_member's_sign": {"agree": 8, "disagree": 0}, "on_each_pair's_order": {"agree": 24, "disagree": 2, "too_close_to_tell": 2}, "mean_difference": -10.9, "mean_absolute_difference_as_percent_of_the_mean_size": 9.7, "mean_absolute_difference_in_changes_between_members_as_percent_of_their_mean_size": 38.4}, "r²SCAN-D4 against ωB97M-V": {"on_each_member's_sign": {"agree": 8, "disagree": 0}, "on_each_pair's_order": {"agree": 17, "disagree": 7, "too_close_to_tell": 4}, "mean_difference": -28.5, "mean_absolute_difference_as_percent_of_the_mean_size": 24.5, "mean_absolute_difference_in_changes_between_members_as_percent_of_their_mean_size": 83.0}, "LC-ωPBE-D3(BJ) against ωB97M-V": {"on_each_member's_sign": {"agree": 8, "disagree": 0}, "on_each_pair's_order": {"agree": 24, "disagree": 0, "too_close_to_tell": 4}, "mean_difference": 11.9, "mean_absolute_difference_as_percent_of_the_mean_size": 10.3, "mean_absolute_difference_in_changes_between_members_as_percent_of_their_mean_size": 36.7}, "ωB97M-V in C-PCM against ωB97M-V": {"on_each_member's_sign": {"agree": 8, "disagree": 0}, "on_each_pair's_order": {"agree": 23, "disagree": 2, "too_close_to_tell": 3}, "mean_difference": 2.66, "mean_absolute_difference_as_percent_of_the_mean_size": 6.3, "mean_absolute_difference_in_changes_between_members_as_percent_of_their_mean_size": 35.2}}}, {"quantity": "the free energy of the whole reaction with the neutral reagent, between separate molecules with no explicit water at 25 °C, in kJ/mol", "methods_and_checks": ["Each cluster is a free molecule, whose name gives the bond that breaks after a dash, or as atoms 1 and 2 of its SMILES, and one step's rate isn't a film's etch rate. The functionals' values are def2-TZVPD single points by PySCF 2.15.1, in SMD water unless another continuum is named, on B3LYP-D4's structures, which a learned potential proposed, and with B3LYP-D4's vibrations. Any CCSD(T) is Psi4 1.11's DLPNO, with MP2's correction to the basis limit and ωB97M-V's solvation. The separate reactants are the cluster alone, and the etchant with its waters, each at 1 mol/L but for water, which is pure.", "Against eight measured equilibria, ωB97M-V's net reactions are 28 kJ/mol (109%) too favourable for the four in which HF replaces a borate's OH, and 6 (47%) off on average for the rest.", {"for": ["HF"], "about": "Against the NBS tables (Wagman et al., J. Phys. Chem. Ref. Data 11, Suppl. 2, 1982), ωB97M-V in SMD hydrates a lone HF 14 kJ/mol (43%) too weakly, and a water 4 kJ/mol (16%) too strongly, which by itself makes the side with HF too high."}], "members": [{"member": "water", "ωB97M-V": -37.6, "PBE0-D3(BJ)": -30.3, "r²SCAN-D4": -42.1, "LC-ωPBE-D3(BJ)": -33.3, "CCSD(T)": -35.7, "ωB97M-V in C-PCM": -45.2}, {"member": "HF", "ωB97M-V": -69.4, "PBE0-D3(BJ)": -59.4, "r²SCAN-D4": -74.4, "LC-ωPBE-D3(BJ)": -63.5, "CCSD(T)": -66.3, "ωB97M-V in C-PCM": -72.4}, {"member": "H₂O₂, as an oxidant", "ωB97M-V": -395.1, "PBE0-D3(BJ)": -388.6, "r²SCAN-D4": -391.3, "LC-ωPBE-D3(BJ)": -395.4, "CCSD(T)": -406.1, "ωB97M-V in C-PCM": -392.8}, {"member": "peracetic acid, as an oxidant", "ωB97M-V": -398.4, "PBE0-D3(BJ)": -389.6, "r²SCAN-D4": -385.1, "LC-ωPBE-D3(BJ)": -399.8, "CCSD(T)": -406.7, "ωB97M-V in C-PCM": -394.2}], "agreement": {"margin": 4.0, "all methods": {"on_each_member's_sign": {"agree": 4, "disagree": 0}, "on_each_pair's_order": {"agree": 5, "disagree": 1}}, "PBE0-D3(BJ) against ωB97M-V": {"on_each_member's_sign": {"agree": 4, "disagree": 0}, "on_each_pair's_order": {"agree": 5, "disagree": 0, "too_close_to_tell": 1}, "mean_difference": 8.15, "mean_absolute_difference_as_percent_of_the_mean_size": 3.6, "mean_absolute_difference_in_changes_between_members_as_percent_of_their_mean_size": 0.9}, "r²SCAN-D4 against ωB97M-V": {"on_each_member's_sign": {"agree": 4, "disagree": 0}, "on_each_pair's_order": {"agree": 5, "disagree": 0, "too_close_to_tell": 1}, "mean_difference": 1.9, "mean_absolute_difference_as_percent_of_the_mean_size": 3.0, "mean_absolute_difference_in_changes_between_members_as_percent_of_their_mean_size": 4.5}, "LC-ωPBE-D3(BJ) against ωB97M-V": {"on_each_member's_sign": {"agree": 4, "disagree": 0}, "on_each_pair's_order": {"agree": 5, "disagree": 0, "too_close_to_tell": 1}, "mean_difference": 2.13, "mean_absolute_difference_as_percent_of_the_mean_size": 1.3, "mean_absolute_difference_in_changes_between_members_as_percent_of_their_mean_size": 1.9}, "CCSD(T) against ωB97M-V": {"on_each_member's_sign": {"agree": 4, "disagree": 0}, "on_each_pair's_order": {"agree": 5, "disagree": 0, "too_close_to_tell": 1}, "mean_difference": -3.58, "mean_absolute_difference_as_percent_of_the_mean_size": 2.7, "mean_absolute_difference_in_changes_between_members_as_percent_of_their_mean_size": 3.7}, "ωB97M-V in C-PCM against ωB97M-V": {"on_each_member's_sign": {"agree": 4, "disagree": 0}, "on_each_pair's_order": {"agree": 5, "disagree": 0, "too_close_to_tell": 1}, "mean_difference": -1.03, "mean_absolute_difference_as_percent_of_the_mean_size": 1.9, "mean_absolute_difference_in_changes_between_members_as_percent_of_their_mean_size": 2.9}}}]}